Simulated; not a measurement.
{"formula": "Au2PtIn", "space_group": "I-4m2", "property": "optical response and colour of a metal", "method": {"name": "r²SCAN", "program": "dft", "known_error": "In our tests on 21 metals, its reflectance near 633 nm missed the measured one by 4 percentage points in the median, but by 19 to 28 in copper, TiN and AuAl₂, and in an earlier test by 38 in VN."}, "notes": ["The spectrum is that of independent particles, without local fields or spin–orbit coupling. The free electrons' damping isn't calculated, but taken as 0.1 eV. The transitions between bands are smeared by 0.1 eV, and their lifetimes, which would smooth peaks and dips, are left out.", "A reflectance is a flat surface's at normal incidence, and the colour is that of its mirror reflection in daylight. They and ε are means over polarisations. The film is free-standing and has that mean ε, and the sunlight is AM1.5G. The sphere is far smaller than the wavelength, and a value for a range is a mean over photon energy. The dip is the lowest clear local minimum from 390 to 750 nm, and its place is only rough.", "r²SCAN puts the filled d bands of Au too high, so any transitions from them begin too low, in a true metal by some tenths of an eV.", "The lowest plasmon is taken as the first energy at which ε₁ rises through zero with an ε₂ under 2, or under 5 if that zero is sharp."], "structure": {"cell": {"a": 4.084, "c": 8.394}, "sites": [["Au", "2a", 0, 0, 0], ["Au", "2c", 0, 0.5, 0.25], ["Pt", "2b", 0, 0, 0.5], ["In", "2d", 0, 0.5, 0.75]], "relaxed_in": "r²SCAN", "starting_structure": "a calculated one from the Alexandria database"}, "values": {"unscreened_plasma_energy_of_free_electrons_eV": 6.91, "least_unscreened_plasma_energy_over_polarisations_eV": 6.07, "polarisation_of_plasmon_and_onset": "along c", "lowest_plasmon_eV": null, "interband_onset_eV": null, "reflectance_percent": {"450 nm": 51, "550 nm": 51, "633 nm": 50, "650 nm": 51}, "permittivity_at_633_nm": {"ε1": -1.5, "ε2": 14}, "dip_in_reflectance": {"wavelength_nm": 620, "reflectance_percent": 49}, "interband_ε2": {"0.5 eV": 39, "0.75 eV": 33, "1 eV": 18, "1.25 eV": 13, "1.5 eV": 11, "2 eV": 13, "3 eV": 15, "5 eV": 7.0}, "plasmonic_quality_−ε1/ε2_at_633_nm": 0.11, "colour_CIELAB": {"L*": 76, "a*": 0, "b*": 0, "C*": 0}, "sunlight_absorbed_by_an_opaque_piece_percent": 35, "daylight_through_a_10_nm_film_percent": 30, "width_of_hyperbolic_range_eV": 0.0, "absorption_of_a_small_sphere_in_water_um2_per_um3": {"400 to 700 nm": 18, "700 to 1350 nm": 5.6}, "mean_interband_ε2_from_800_to_2500_nm": 23}, "ground_state": {"method": "r²SCAN", "program": "dft", "energy_above_hull_meV_per_atom": 89, "magnetic_order": "none"}, "notes_on_the_results": {"notes": ["The free electrons' plasma energy is 6.91 eV (6.1 across c and 8.3 along c). The plasmon is given for light polarised along c, where the crystal conducts best. That polarisation's ε₁ first rises through zero at 5.54 eV, but with an ε₂ of 5.0 that is too damped to count as a plasmon. With such a loss a zero counts only if its width is under a fifth of its energy, and this one's width is 3.72 eV. That polarisation has no plasmon up to 24 eV.", "Up to 8 eV, the mean ε₂ of the transitions between bands has local peaks of 44 at 0.6 eV and 15 at 2.5 eV. For light polarised along c, the ε₂ of the transitions between bands is already over 1 at 0.3 eV, the lowest energy that is looked at, so no onset is given.", "At 633 nm, depending on the polarisation, it reflects 51% across c and 47% along c, a contrast of 4 points.", "The absorption of a small sphere of it in water has no strong, clear peak between 0.5 and 5 eV, but rises to 70 μm² per μm³ by 5 eV. The sphere's plasmon needs ε₁ near −3.5 and a small ε₂.", "From 5.54 eV to 5.82 eV, ε₁ is negative for one polarisation and positive for another, and that is the widest of several such stretches. But to count as hyperbolic it has to be larger in size than ε₂ in both, and no such range is 0.05 eV wide. Within that stretch it comes nearest at 5.62 eV, where ε is −0.20 + 5.8i across c and 0.19 + 5.0i along c.", "The remaining notes are on the crystal's structure and ground state.", "The crystal's relaxation began in space group Imm2 with 4 atoms in the primitive cell, and ended within 0.03 Å of the higher symmetry of space group I-4m2."]}, "run_times": {"this_property": ["r²SCAN single point with independent-particle optics (4 atoms, 864 k-points, 63 bands, k·p interpolation between the k-points): 93 s on 4 vCPUs (Intel Xeon)."]}}